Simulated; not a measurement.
{"formula": "ScTi3Sb2", "space_group": "I4mm", "property": "optical response and colour of a metal", "method": {"name": "r²SCAN", "program": "dft", "known_error": "In our tests on 21 metals, its reflectance near 633 nm missed the measured one by 4 percentage points in the median, but by 19 to 28 in copper, TiN and AuAl₂, and in an earlier test by 38 in VN."}, "notes": ["The spectrum is that of independent particles, without local fields or spin–orbit coupling. The free electrons' damping isn't calculated, but taken as 0.1 eV. The transitions between bands are smeared by 0.1 eV, and their lifetimes, which would smooth peaks and dips, are left out.", "A reflectance is a flat surface's at normal incidence, and the colour is that of its mirror reflection in daylight. They and ε are means over polarisations. The film is free-standing and has that mean ε, and the sunlight is AM1.5G. The sphere is far smaller than the wavelength, and a value for a range is a mean over photon energy.", "These are the figures of the magnetic order that is given, and can change much with that order. The plasma energy and colour can be far off if the moments are false.", "The lowest plasmon is taken as the first energy at which ε₁ rises through zero with an ε₂ under 2, or under 5 if that zero is sharp. The strongest peak of energy loss can lie far higher. Over 8 eV ε₁ often grazes zero, so the plasmon can be many eV wide, and another zero could have counted. Its energy hasn't been tested against measurement.", "The remaining notes are on the crystal's structure and ground state.", "r²SCAN can give a metal moments that are too large, or that the real one lacks, and can choose the wrong order."], "caution": "The crystal's structure or ground state is in some doubt; see the notes after the results.", "values": {"unscreened_plasma_energy_of_free_electrons_eV": 2.36, "least_unscreened_plasma_energy_over_polarisations_eV": 2.0, "polarisation_of_plasmon_and_onset": "across c", "lowest_plasmon_eV": 16.78, "interband_onset_eV": null, "reflectance_percent": {"450 nm": 40, "550 nm": 43, "633 nm": 48, "650 nm": 49}, "permittivity_at_633_nm": {"ε1": 0.15, "ε2": 14}, "interband_ε2": {"0.5 eV": 57, "0.75 eV": 45, "1 eV": 34, "1.25 eV": 26, "1.5 eV": 21, "2 eV": 14, "3 eV": 12, "5 eV": 8.2}, "colour_CIELAB": {"L*": 72, "a*": 4, "b*": 4, "C*": 6}, "sunlight_absorbed_by_an_opaque_piece_percent": 48, "daylight_through_a_10_nm_film_percent": 35, "width_of_hyperbolic_range_eV": 0.0, "absorption_of_a_small_sphere_in_water_um2_per_um3": {"400 to 700 nm": 17, "700 to 1350 nm": 6.1}, "mean_interband_ε2_from_800_to_2500_nm": 35}, "structure": {"cell": {"a": 4.008, "c": 14.993}, "sites": [["Sc", "2a", 0, 0, 0], ["Ti", "2a", 0, 0, 0.3398], ["Ti", "4b", 0, 0.5, 0.1758], ["Sb", "2a", 0, 0, 0.5351], ["Sb", "2a", 0, 0, 0.8108]], "relaxed_in": "r²SCAN", "starting_structure": "a calculated one from the Open Quantum Materials Database"}, "ground_state": {"method": "r²SCAN", "program": "dft", "energy_above_hull_meV_per_atom": 16, "magnetic_order": "ferrimagnetic", "kind_of_order_is_decided_in_this_method": false}, "notes_on_the_results": {"notes": ["The free electrons' plasma energy is 2.36 eV (2.5 across c and 2.0 along c). The plasmon is given for light polarised across c, where the crystal conducts best. That polarisation's ε₁ first rises through zero at 0.33 eV, but with an ε₂ of 80 that is too damped to count as a plasmon. The lowest zero that is sharp, or has little loss, is the plasmon at 16.78 eV.", "For light polarised across c, the ε₂ of the transitions between bands is already over 1 at 0.3 eV, the lowest energy that is looked at, so no onset is given. A clear window, in which it stays under 1 just above the plasmon, is looked for only where the plasmon lies under 5 eV.", "At 633 nm, by axis, ε is 1.1 + 13i across c and −1.8 + 16i along c. Depending on the polarisation, it reflects 46% across c and 52% along c, a contrast of 7 points by the unrounded values.", "The absorption of a small sphere of it in water has no strong, clear peak between 0.5 and 5 eV, but rises to 53 μm² per μm³ by 5 eV. The sphere's plasmon needs ε₁ near −3.5 and a small ε₂.", "From 5.34 eV to 6.58 eV, ε₁ is negative for one polarisation and positive for another, and that is the widest of several such stretches. But to count as hyperbolic it has to be larger in size than ε₂ in both, and no such range is 0.05 eV wide. Within that stretch it comes nearest at 6.04 eV, where ε is −2.5 + 7.7i across c and 3.0 + 7.4i along c.", "The remaining notes are on the crystal's structure and ground state.", "The magnetic order is undecided, since the lowest states are too close to rank with confidence."]}, "run_times": {"this_property": ["r²SCAN single point with independent-particle optics (6 atoms, 800 k-points, 400-point k-mesh for the optics, 96 bands, k·p interpolation between the k-points, spin-polarised): 2.1 min on 4 vCPUs (AMD EPYC)."]}}